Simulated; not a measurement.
{"series": "Zr adatoms at steps of Ir", "what_changes": "the step", "about": "These values are gathered from the members' own records, and the series may have further members that aren't given here. A pair of members is compared in the methods that have both. The methods disagree on it if two put it in opposite orders, each by more than any stated margin, and it's otherwise too close to tell if one is within that margin. Signs are counted likewise. A percentage is null where the mean size is within the margin. Agreement between methods doesn't show that they're right.", "quantities": [{"quantity": "barrier for hopping along the step's foot, in eV", "methods_and_checks": ["Plane-wave PAW in the DFT code. Sites and paths were searched on a learned potential that was corrected to each member's first method, and were converged in every semilocal one, while any hybrid's values are single points. The steps lie only four to six rows apart, and wider terraces weren't tried. That, the slab's thinness and its k-mesh can each move a small value by a large part of itself. A barrier for hopping is the highest saddle on the lowest route that was found from the adatom's lowest site to a copy of it, less that site's energy. Against 5 measured barriers along steps, r²SCAN+rVV10's median error is 35% (0.27 eV), and against 10 measured Ehrlich–Schwoebel barriers it is 0.15 eV (120% of their mean size), with 0.68 eV the worst. PBEsol's are 39% and 136%, and RPBE's 30% and 98%. Always guessing the median measured value would err by 18% and 0.05 eV (44%), so both miss our marks. It was noticed afterwards that one measured descent probably counts from a trap at the step's brink. Counted so, r²SCAN+rVV10's median error falls to 0.10 eV (85%), which still misses. Real steps have kinks, at which descent can be easier."], "members": [{"member": "a B step (with a triangular microfacet) of Ir(111)", "note": "Its own record lists a doubt.", "r²SCAN+rVV10": 0.57, "PBEsol": 0.548, "RPBE": 0.501}, {"member": "a close-packed step of Ir(100)", "r²SCAN+rVV10": 0.676, "PBEsol": 0.678, "RPBE": 0.644}, {"member": "an A step (with a square microfacet) of Ir(111)", "r²SCAN+rVV10": 0.595, "PBEsol": 0.61, "RPBE": 0.588}], "agreement": {"margin": 0.02, "all methods": {"on_each_member's_sign": {"agree": 3, "disagree": 0}, "on_each_pair's_order": {"agree": 3, "disagree": 0}}, "PBEsol against r²SCAN+rVV10": {"on_each_member's_sign": {"agree": 3, "disagree": 0}, "on_each_pair's_order": {"agree": 3, "disagree": 0}, "mean_difference": -0.00167, "mean_absolute_difference_as_percent_of_the_mean_size": 2.1, "mean_absolute_difference_in_changes_between_members_as_percent_of_their_mean_size": 34.9}, "RPBE against r²SCAN+rVV10": {"on_each_member's_sign": {"agree": 3, "disagree": 0}, "on_each_pair's_order": {"agree": 3, "disagree": 0}, "mean_difference": -0.036, "mean_absolute_difference_as_percent_of_the_mean_size": 5.9, "mean_absolute_difference_in_changes_between_members_as_percent_of_their_mean_size": 58.5}}}, {"quantity": "Ehrlich–Schwoebel barrier, by a hop, in eV", "methods_and_checks": ["Plane-wave PAW in the DFT code. Sites and paths were searched on a learned potential that was corrected to each member's first method, and were converged in every semilocal one, while any hybrid's values are single points. The steps lie only four to six rows apart, and wider terraces weren't tried. That, the slab's thinness and its k-mesh can each move a small value by a large part of itself. An Ehrlich–Schwoebel barrier is the descent's saddle less that of the terrace's hop. Against 5 measured barriers along steps, r²SCAN+rVV10's median error is 35% (0.27 eV), and against 10 measured Ehrlich–Schwoebel barriers it is 0.15 eV (120% of their mean size), with 0.68 eV the worst. PBEsol's are 39% and 136%, and RPBE's 30% and 98%. Always guessing the median measured value would err by 18% and 0.05 eV (44%), so both miss our marks. It was noticed afterwards that one measured descent probably counts from a trap at the step's brink. Counted so, r²SCAN+rVV10's median error falls to 0.10 eV (85%), which still misses. Real steps have kinks, at which descent can be easier."], "members": [{"member": "a B step (with a triangular microfacet) of Ir(111)", "note": "Its own record lists a doubt.", "r²SCAN+rVV10": 0.604, "PBEsol": 0.545, "RPBE": 0.513}, {"member": "a close-packed step of Ir(100)", "RPBE": 0.817}, {"member": "an A step (with a square microfacet) of Ir(111)", "r²SCAN+rVV10": 0.66, "PBEsol": 0.613, "RPBE": 0.562}]}, {"quantity": "Ehrlich–Schwoebel barrier, by exchange, in eV", "methods_and_checks": ["Plane-wave PAW in the DFT code. Sites and paths were searched on a learned potential that was corrected to each member's first method, and were converged in every semilocal one, while any hybrid's values are single points. The steps lie only four to six rows apart, and wider terraces weren't tried. That, the slab's thinness and its k-mesh can each move a small value by a large part of itself. An Ehrlich–Schwoebel barrier is the descent's saddle less that of the terrace's hop. Against 5 measured barriers along steps, r²SCAN+rVV10's median error is 35% (0.27 eV), and against 10 measured Ehrlich–Schwoebel barriers it is 0.15 eV (120% of their mean size), with 0.68 eV the worst. PBEsol's are 39% and 136%, and RPBE's 30% and 98%. Always guessing the median measured value would err by 18% and 0.05 eV (44%), so both miss our marks. It was noticed afterwards that one measured descent probably counts from a trap at the step's brink. Counted so, r²SCAN+rVV10's median error falls to 0.10 eV (85%), which still misses. Real steps have kinks, at which descent can be easier."], "members": [{"member": "a B step (with a triangular microfacet) of Ir(111)", "note": "Its own record lists a doubt.", "r²SCAN+rVV10": 0.517, "PBEsol": 0.533, "RPBE": 0.469}, {"member": "a close-packed step of Ir(100)", "RPBE": 0.585}, {"member": "an A step (with a square microfacet) of Ir(111)", "r²SCAN+rVV10": 0.63, "PBEsol": 0.616, "RPBE": 0.514}]}, {"quantity": "energy at the step's foot, from the terrace, in eV", "methods_and_checks": ["Plane-wave PAW in the DFT code. Sites and paths were searched on a learned potential that was corrected to each member's first method, and were converged in every semilocal one, while any hybrid's values are single points. The steps lie only four to six rows apart, and wider terraces weren't tried. That, the slab's thinness and its k-mesh can each move a small value by a large part of itself. It is negative where the step's foot binds the adatom more strongly than the terrace does. It wasn't checked against measurements."], "members": [{"member": "a B step (with a triangular microfacet) of Ir(111)", "note": "Its own record lists a doubt.", "r²SCAN+rVV10": -0.965, "PBEsol": -0.974, "RPBE": -0.77}, {"member": "a close-packed step of Ir(100)", "r²SCAN+rVV10": -0.452, "PBEsol": -0.457, "RPBE": -0.363}, {"member": "an A step (with a square microfacet) of Ir(111)", "r²SCAN+rVV10": -1.448, "PBEsol": -1.425, "RPBE": -1.232}], "agreement": {"margin": 0.02, "all methods": {"on_each_member's_sign": {"agree": 3, "disagree": 0}, "on_each_pair's_order": {"agree": 3, "disagree": 0}}, "PBEsol against r²SCAN+rVV10": {"on_each_member's_sign": {"agree": 3, "disagree": 0}, "on_each_pair's_order": {"agree": 3, "disagree": 0}, "mean_difference": 0.003, "mean_absolute_difference_as_percent_of_the_mean_size": 1.3, "mean_absolute_difference_in_changes_between_members_as_percent_of_their_mean_size": 3.2}, "RPBE against r²SCAN+rVV10": {"on_each_member's_sign": {"agree": 3, "disagree": 0}, "on_each_pair's_order": {"agree": 3, "disagree": 0}, "mean_difference": 0.167, "mean_absolute_difference_as_percent_of_the_mean_size": 17.5, "mean_absolute_difference_in_changes_between_members_as_percent_of_their_mean_size": 12.8}}}, {"quantity": "adsorption energy at the step's foot, in eV", "methods_and_checks": ["Plane-wave PAW in the DFT code. Sites and paths were searched on a learned potential that was corrected to each member's first method, and were converged in every semilocal one, while any hybrid's values are single points. The steps lie only four to six rows apart, and wider terraces weren't tried. That, the slab's thinness and its k-mesh can each move a small value by a large part of itself. An adsorption energy is from the clean slab and the free atom, and is negative where the atom binds. Against 26 measured adsorption energies of metal atoms, nearly all on metals, r²SCAN+rVV10's median error is 26% (0.53 eV; always guessing the measured median gives 15%), and it binds too strongly in 21. That misses our mark of 10%."], "members": [{"member": "a B step (with a triangular microfacet) of Ir(111)", "note": "Its own record lists a doubt.", "r²SCAN+rVV10": -8.776, "PBEsol": -9.373, "RPBE": -7.983}, {"member": "a close-packed step of Ir(100)", "r²SCAN+rVV10": -9.253, "PBEsol": -9.801, "RPBE": -8.416}, {"member": "an A step (with a square microfacet) of Ir(111)", "r²SCAN+rVV10": -9.275, "PBEsol": -9.811, "RPBE": -8.443}], "agreement": {"margin": 0.02, "all methods": {"on_each_member's_sign": {"agree": 3, "disagree": 0}, "on_each_pair's_order": {"agree": 2, "disagree": 0, "too_close_to_tell": 1}}, "PBEsol against r²SCAN+rVV10": {"on_each_member's_sign": {"agree": 3, "disagree": 0}, "on_each_pair's_order": {"agree": 2, "disagree": 0, "too_close_to_tell": 1}, "mean_difference": -0.56, "mean_absolute_difference_as_percent_of_the_mean_size": 6.2, "mean_absolute_difference_in_changes_between_members_as_percent_of_their_mean_size": 12.2}, "RPBE against r²SCAN+rVV10": {"on_each_member's_sign": {"agree": 3, "disagree": 0}, "on_each_pair's_order": {"agree": 3, "disagree": 0}, "mean_difference": 0.821, "mean_absolute_difference_as_percent_of_the_mean_size": 9.0, "mean_absolute_difference_in_changes_between_members_as_percent_of_their_mean_size": 8.8}}}]}